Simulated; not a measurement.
{"material": "amorphous Ge₃₉Se₃₃S₂₈", "family": "infrared chalcogenide glasses", "design": {"base": "S", "second": "Ge", "second_percent": 39, "third": "Se", "third_percent": 33, "fourth": null, "fourth_percent": 0}, "nominal_atomic_percent": {"Ge": 39.0, "S": 28.0, "Se": 33.0}, "method": "One cell of this glass, which learned potentials quenched from the melt and DFT then relaxed. One cell's values scatter about the glass's. The melts were cooled under a load, which was chosen to bring six trial glasses near their measured densities. So fast a quench leaves more disorder than a real glass has, and the composition may really crystallise or unmix. VASP then calculated the cells in r²SCAN+rVV10 at one k-point, without spin. A cell counts as relaxed if no force is over 0.15 eV/Å. A learned potential proposes how the ions follow a strain or a field, and directions in which it slides are pinned. That can leave one cell's modulus a fifth too high. The moduli are Voigt's averages, an upper bound. Neighbours are counted within 0.4 Å of the sum of their covalent radii but not across four-membered rings, and their means are over the atoms. The mean bond length averages each kind of bond's median. The formation energy is from the elements' crystals and molecules, whose runs had their own cutoff and k-meshes, with no correction. The electrons' responses are plain r²SCAN's. The spectrum is of independent electrons on a finer mesh, with the empty bands raised by HSE06's shift. Tauc's line is fitted where α is 100,000 to 400,000 per cm. The index is at 1550 nm, from that spectrum alone. The index leaves out the defects' absorption, below the Tauc gap or under 0.25 eV in r²SCAN. A nearly gapless cell's index can be a fifth from the others'.", "check_against_measurements": {"summary": "Against measurements on chalcogenide films and glasses, this method's mean error, and its root-mean-square error in a change, were: density 3% low and 4% (32 cases, and 1 with no value); Young's modulus 14% low and 20% (32 cases); index 7% high and 11% (18 cases); dielectric constant κ 4% high and 24% (8 cases, and 2 with no value); Tauc gap 22% low and 29% (27 cases). Over amorphous materials of all sorts, they were 1% high and 2% for 50 bond lengths, and 1% high and 13% for 53 coordination numbers. Between like materials the Tauc gap did no better than predicting no change. There were too few cases to judge dielectric constant κ. No formation energy or thermal conductivity was compared.", "properties": {"density": {"bar": "met", "least_change_taken_as_resolved": "10%"}, "Young's modulus": {"bar": "missed, with an error in a change of 20%, against a bar of 13% and 44% for predicting no change", "least_change_taken_as_resolved": "22%"}, "refractive index": {"bar": "missed, with an error in a change of 11%, against a bar of 3.5% and 22% for predicting no change", "least_change_taken_as_resolved": "13%"}, "mean bond length": {"bar": "missed, with an error in a change of 2.7% among films, against a bar of 2% and 22% for predicting no change", "least_change_taken_as_resolved": "4%"}, "mean coordination number": {"bar": "missed, with an error in a change of 13% (15% among films), against a bar of 10% and 69% for predicting no change", "least_change_taken_as_resolved": "17%"}}, "failed": {"Tauc gap, between like materials": "an error in a change of 29%, against a bar of 9% and 24% for predicting no change"}}, "atoms_in_the_cell": {"Ge": 39, "S": 28, "Se": 33}, "density_g_per_cm3": 3.944, "youngs_modulus_gpa": 21.952, "mean_coordination": 2.74, "mean_bond_length_angstrom": 2.342, "formation_energy_ev_per_atom": -0.208, "static_dielectric_constant": 12.205, "refractive_index": 2.622, "tauc_gap_ev": 1.616, "bulk_modulus_gpa": 19.898, "shear_modulus_gpa": 8.34, "electronic_dielectric_constant": 6.727, "hse06_gap_between_levels_at_gamma_ev": 1.759, "failures": [], "structure_from_the_learned_potential": {"cubic_cell_side_angstrom": 13.831, "positions_angstrom": {"Ge": [[11.568, 0.041, 8.547], [13.33, 0.732, 13.33], [0.335, 5.313, 10.491], [9.666, 7.588, 10.004], [4.678, 8.191, 3.126], [0.569, 3.644, 0.799], [7.772, 2.721, 0.053], [4.767, 5.052, 1.469], [1.063, 12.685, 7.933], [10.351, 10.516, 2.917], [12.243, 7.748, 8.586], [7.399, 10.055, 9.508], [11.476, 13.679, 3.929], [11.949, 6.996, 2.307], [11.432, 6.082, 12.959], [3.998, 8.195, 12.823], [8.212, 4.732, 1.55], [3.161, 10.132, 3.626], [5.839, 11.271, 11.82], [3.987, 5.477, 10.587], [13.765, 11.542, 1.598], [2.359, 0.714, 1.36], [0.952, 1.718, 9.908], [13.543, 4.802, 4.61], [8.434, 2.175, 9.083], [5.62, 0.472, 13.727], [3.931, 9.891, 6.013], [9.965, 0.809, 12.021], [10.949, 9.383, 13.08], [4.977, 4.29, 8.0], [11.315, 2.812, 5.538], [1.139, 7.919, 5.854], [6.662, 12.419, 6.916], [4.249, 12.094, 7.057], [5.148, 1.529, 5.867], [12.776, 11.039, 6.755], [7.319, 9.744, 4.628], [6.446, 4.588, 4.64], [2.366, 11.112, 12.975]], "S": [[0.085, 0.83, 7.851], [1.136, 5.722, 6.099], [0.089, 5.469, 2.503], [4.323, 13.438, 1.476], [8.328, 11.292, 7.912], [5.359, 6.836, 11.718], [9.576, 7.244, 12.264], [12.655, 2.026, 1.123], [2.138, 5.237, 11.851], [6.939, 0.862, 7.14], [1.729, 0.873, 13.05], [6.806, 8.691, 2.715], [12.585, 10.359, 3.175], [9.784, 12.602, 2.694], [9.55, 9.427, 4.768], [7.659, 7.848, 9.19], [3.779, 6.108, 8.462], [8.389, 5.152, 3.758], [0.254, 7.454, 9.77], [1.31, 9.981, 0.885], [6.786, 6.122, 0.688], [1.422, 8.559, 3.806], [9.047, 0.179, 9.97], [3.705, 2.945, 6.795], [12.363, 4.568, 11.673], [13.436, 11.262, 8.904], [9.952, 1.61, 4.311], [5.287, 13.42, 11.694]], "Se": [[10.945, 12.452, 6.321], [9.126, 3.208, 12.006], [4.913, 10.251, 13.768], [0.9, 11.85, 5.717], [2.409, 8.884, 7.551], [12.515, 1.258, 11.168], [12.545, 8.583, 6.297], [5.085, 10.249, 9.817], [8.167, 10.787, 11.66], [5.974, 2.413, 3.829], [10.709, 5.964, 8.657], [9.589, 9.034, 1.233], [7.874, 0.389, 0.624], [10.657, 5.011, 1.154], [13.616, 2.478, 4.937], [6.877, 12.064, 4.565], [6.04, 8.719, 6.38], [3.377, 7.215, 1.102], [7.05, 4.741, 6.927], [10.811, 2.405, 7.889], [12.558, 12.291, 13.528], [11.284, 5.208, 5.177], [2.248, 9.025, 11.575], [3.105, 12.873, 9.019], [0.976, 13.289, 2.81], [5.416, 2.805, 13.384], [4.475, 5.88, 4.051], [0.423, 3.833, 8.736], [11.007, 9.497, 9.63], [12.909, 7.716, 13.812], [3.682, 13.625, 5.292], [2.348, 2.816, 2.372], [5.297, 3.511, 10.205]]}}, "structure_relaxed_by_dft": {"cubic_cell_side_angstrom": 13.869, "positions_angstrom": {"Ge": [[11.588, 13.754, 8.478], [13.352, 0.821, 13.399], [0.332, 5.262, 10.813], [9.629, 7.331, 9.951], [4.737, 8.315, 3.078], [0.603, 3.749, 0.925], [7.809, 2.791, 0.12], [4.648, 5.144, 1.398], [1.068, 12.712, 7.978], [10.47, 10.589, 2.88], [12.238, 6.817, 8.405], [7.477, 10.018, 9.509], [11.554, 13.764, 3.877], [11.794, 7.389, 2.29], [11.491, 6.014, 13.075], [3.973, 8.27, 12.809], [8.233, 4.798, 1.592], [3.225, 10.253, 3.637], [5.9, 11.367, 11.779], [3.994, 5.456, 10.712], [13.818, 11.644, 1.551], [2.371, 0.766, 1.356], [0.862, 1.774, 9.938], [13.549, 4.879, 4.632], [8.579, 2.328, 9.116], [5.646, 0.52, 13.774], [4.003, 9.922, 6.002], [9.969, 0.911, 12.078], [11.09, 9.297, 12.904], [4.956, 4.336, 8.058], [11.34, 2.837, 5.517], [1.062, 8.068, 5.784], [6.73, 12.45, 6.934], [4.316, 12.118, 7.099], [5.183, 1.538, 5.939], [12.918, 10.994, 6.638], [7.401, 9.796, 4.55], [6.39, 4.638, 4.64], [2.326, 11.178, 12.852]], "S": [[0.024, 0.817, 7.92], [1.124, 5.84, 6.065], [0.061, 5.521, 2.532], [4.302, 13.459, 1.417], [8.403, 11.3, 7.908], [5.362, 6.895, 11.771], [9.722, 7.275, 12.33], [12.681, 2.099, 1.171], [2.25, 5.08, 12.075], [6.971, 0.86, 7.178], [1.717, 0.96, 13.087], [6.88, 8.781, 2.611], [12.709, 10.407, 3.134], [9.851, 12.651, 2.636], [9.634, 9.446, 4.687], [7.559, 7.801, 9.325], [3.633, 6.06, 8.592], [8.371, 5.181, 3.807], [13.577, 7.291, 10.335], [1.341, 10.104, 0.81], [6.768, 6.115, 0.67], [1.531, 8.667, 3.729], [9.063, 0.296, 10.042], [3.711, 2.916, 6.893], [12.503, 4.349, 12.058], [13.487, 11.219, 8.835], [9.998, 1.626, 4.258], [5.387, 13.542, 11.704]], "Se": [[11.076, 12.451, 6.238], [9.137, 3.347, 12.111], [4.854, 10.38, 13.699], [1.007, 12.002, 5.723], [2.46, 8.904, 7.489], [12.49, 1.177, 11.212], [12.622, 8.699, 6.135], [5.148, 10.347, 9.771], [8.214, 10.814, 11.657], [5.972, 2.429, 3.886], [10.252, 5.261, 9.227], [9.793, 9.042, 1.194], [7.864, 0.449, 0.724], [10.674, 5.153, 1.324], [13.66, 2.54, 4.976], [6.907, 12.108, 4.553], [6.149, 8.732, 6.304], [3.367, 7.394, 1.11], [6.982, 4.86, 6.922], [10.874, 2.272, 7.836], [12.602, 12.42, 13.548], [11.279, 5.221, 5.283], [2.215, 9.001, 11.539], [3.138, 12.981, 9.024], [0.961, 13.394, 2.783], [5.441, 2.862, 13.489], [4.458, 5.929, 3.962], [0.369, 3.939, 8.901], [10.999, 9.014, 9.186], [12.977, 7.699, 0.002], [3.768, 13.654, 5.299], [2.415, 2.813, 2.464], [5.443, 3.593, 10.255]]}}, "run_times": ["melt and quench on a learned NEP in LAMMPS, and an anneal on PET-MAD-S 1.6, 6 runs (100 atoms): 752 to 853 s each on 4 vCPUs (Intel Xeon).", "r²SCAN+rVV10 relaxation in VASP, 6 runs (100 atoms): 675 to 4,559 s each on 16 vCPUs (AMD EPYC, Intel Xeon).", "r²SCAN response to a field in VASP, 4 runs (100 atoms): 1,531 to 2,299 s each on 16 vCPUs (AMD EPYC).", "r²SCAN+rVV10 force constants in VASP, 4 runs (100 atoms): 506 to 708 s each on 16 vCPUs (AMD EPYC).", "r²SCAN+rVV10 elastic constants in VASP, 4 runs (100 atoms): 694 to 2,255 s each on 16 vCPUs (AMD EPYC).", "HSE06 levels in VASP, 4 runs (100 atoms): 159 to 195 s each on 16 vCPUs (AMD EPYC, Intel Xeon).", "r²SCAN optical spectrum in VASP, 4 runs (100 atoms): 378 to 766 s each on 16 vCPUs (AMD EPYC, Intel Xeon).", "r²SCAN+rVV10 elastic constants in VASP, with no result, 2 runs: 1,017 to 1,359 s each on 16 vCPUs (AMD EPYC)."]}